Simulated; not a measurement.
{"film": "amorphous In–Ga–Zn oxide (In:Ga:Zn = 2:2:1)", "defect": "one added H", "series": "Added H atoms in amorphous In–Ga–Zn oxide (In:Ga:Zn = 2:2:1), from site to site", "method": "Plane-wave PAW DFT in our DFT code, at the one k-point (¼, ¼, ¼) and at the film's own fixed lattice. r²SCAN found the structures, with the middle of a smooth cutoff at 330 eV in the searches and then at 540 eV. HSE06, DD-PBE0 and HISS are single points at those structures, at 510 eV. DD-PBE0 has 1/ε∞ = 0.278 of exact exchange, by the film's calculated ε∞, and HISS is a double range-separated hybrid. An even number of electrons was relaxed without spin, and then tested for a lower magnetic state in r²SCAN, but in the hybrids only at saddles with a narrow gap. \"HSE06, relaxed\" is no single point, but has each structure converged again in HSE06. At each charge DFT relaxed starting structures about the site, and for a full shell that stayed there a learned potential proposed more. The lowest form at the site was taken, which needn't be the lowest in the cell. Where hops were searched, it then settled, step by step, into any lower minimum that it reaches with its electrons kept, either over less than 0.2 eV or, if that minimum is no hop away, by a way no higher than its lowest hop. Values are for the settled form unless they say otherwise. H was searched throughout one sphere, of radius 3.5 Å about an O, so its forms lie at different places. At +1 it's a hydroxyl. At −1 it was searched as H⁻ on metal, and separately as a hydroxyl beside two electrons that metals trap within 4.2 Å of the H, and a level takes the lower of those in each method unless it says otherwise. That second search mostly began by drawing two metals together as the O between them made way. It had no learned potential, hops or settling, so how fast its form arises is unknown, and charge 0 wasn't started from it. A hop moves an O or H by over 1.5 Å to another site, or changes what an H is bonded to. It keeps any trapped electrons at every minimum and saddle on its way, and in r²SCAN has a barrier back of at least 0.15 eV. Its barrier is r²SCAN's highest saddle over the start, with no zero-point energy or correction for images. Where it has several, those within 0.1 eV of that one were tested too, and some lower ones, as where its prefactor is large. Its rate adds the waiting time over any of them that lengthens the wait by a quarter or more in some method. An untested one may still be the slowest. A rate is along that one way, and counts no time in any minimum but the start. A hop's end may fall further. A single hop may be undone, so these aren't the activation energies of diffusion. Climbing-image nudged elastic bands (NEBs) ran towards the likeliest neighbouring minima. A saddle was sought at each hump, and any that converged was relaxed down both sides, until saddles, or NEBs with no hump, joined the two ends, or a few rounds had run. The lowest hops found are given, with each sort of end in turn. Rates are from harmonic transition-state theory with quantum modes and no thermal expansion, times Skodje and Truhlar's tunnelling factor for a parabolic barrier. A prefactor is one saddle's rate divided by exp(−barrier/kT), so it includes the zero-point energy, which the barrier leaves out. Every method's rate has r²SCAN's prefactor, in which any other mode within 15 cm⁻¹ of zero counts as 15. The modes are the whole cell's, at the lower cutoff. Structures and charges are r²SCAN's. In, Ga and Zn count as bonded to O within 2.65, 2.35 and 2.5 Å, and to H within 2.45, 2.2 and 2.25. A bond to O is broken or made if it passes that by 0.15 Å on both sides. Coordinates are in Å from the O, the vacant site, the H or the middle of two H.", "film's_making": "The film is modelled by 8 cubic, periodic and stoichiometric cells of 168 atoms, with no surface and no hydrogen of their own. A learned potential cooled each from a melt, at 10 K/ps from 1,900 to 700 K, at no pressure. r²SCAN relaxed the cells to zero pressure, though a cube keeps a shear stress of about 1 GPa, and aged them: it put a vacancy (neutral, and +2) or a proton at each O, or a hydride beside each metal atom, relaxed, undid that and relaxed again, and kept any form that was over 0.04 eV lower with no O–O or metal–metal bond. A wider search can still find lower ones. A sputtered or ALD film isn't made so, and its structure may differ.", "known_errors": "At 34 sites r²SCAN's search was repeated with twice the effort and another seed. Of their 50 lowest barriers, 37 stayed within 0.05 eV. The rest moved by a median of 24%, and three several-fold, mostly as the defect began in another form. At the full cutoff and with opposite finite differences, 12 hops' r²SCAN prefactors moved by 0.08 of a decade (root mean square; 20%), but the harmonic approximation itself wasn't tested. Converged again in cells eight times as large, in r²SCAN at the lower cutoff, 61 barriers moved by 0.10 eV (root mean square; 12% of their mean), and most where the defect rearranges the film widely. Nine more had saddles whose filled level lay over r²SCAN's conduction edge or within 0.3 eV of it, and at least four of those ionised. Even with their electrons kept at the defect, the nine fell by 25% on average (17% in HSE06 at those structures), and two by over 75%. At the same structures, 31 r²SCAN barriers differed in VASP by 0.05 eV (root mean square; 6%). Against the RPA at the same structures, 36 barriers of defects with H were on average 12% lower in r²SCAN, and 7 to 8% in HSE06 and DD-PBE0, while HISS's scattered by 12%. For 24 of bare vacancies, the root mean square difference was 5% in HSE06 and DD-PBE0, 10% in r²SCAN and 14% in HISS. ", "lab_check": "We found no measurement of single hops in a film, or of H⁻'s, so only H⁺'s long-range diffusion was tested. For H⁺ in crystalline In₂O₃, HSE06's diffusivity at 450 °C was 6 times the measured one, within our bar of 30 times, but its activation energy was 44% (0.21 eV) too high, which misses our bar of 25%. In amorphous InGaZnO₄, HSE06's diffusivity (a geometric mean of eight cells) was off from four measured ones by a factor of 12 (from the logarithms' root mean square), within the bar of 30, being about 12 times too low at 100 °C and 19 times too high at 400. Its activation energy was 54% (0.44 eV) over the slope through those four, which misses the bar of 25%, and the other methods' were 46 to 68% over. The search was widened after the first comparison, in which HSE06 had a factor of 14 and 61%. The four are from one study, by way of a later paper's figure, of films rich in H whose ratio we took to be 1:1:1, and don't lie on one line: deuterium's slope up to 200 °C is 0.89 eV, and H's from 300 °C is 1.29. In crystalline ZnO, where we set no bar as measured slopes disagree, HSE06's diffusivity at 300 °C was about 85 times two measured ones, which traps may lower. Models of films' anneals and transistors' drift that were built on like calculations have missed their tests against measurements.", "cell": {"atoms": "In28 Ga28 Zn14 O98", "side_Å": 12.84, "film's_density_g/cm³": 5.88}, "site": "cell 3, site 164, an O that was chosen at random, apart from its cell's others", "charges": [{"charge": "+1", "start": {"hydrogen_is": "a hydroxyl", "hydrogen": [{"nearest_O_Å": 0.976, "next_O_Å": 2.04, "between_those_O_Å": 2.93, "nearest_O's_metals": "Zn at 2.00 Å (4 O), In at 2.18 Å (6 O)", "Bader_charge_e": 0.6}]}, "search": "18 relaxations at neighbouring places, 30 NEBs and 39 saddles", "hops": [{"hop": "the proton moves to another O", "saddles_on_the_way": 1, "H_moves_Å": [2.18], "film's_change": {"furthest_move": "Zn by 0.90 Å", "move_over_0.5_Å": "2 Zn and 1 O", "bonds_broken": "2 Zn–O", "bonds_made": "1 Zn–O"}, "saddle": {"its_unstable_mode_moves_most": "H", "hydrogen": [{"nearest_O_Å": 1.236, "next_O_Å": 1.25, "between_those_O_Å": 2.48, "nearest_O's_metals": "Zn at 2.02 Å (4 O), Zn at 2.12 Å (4 O), In at 2.19 Å (6 O)", "Bader_charge_e": 0.61}], "atoms_within_3.5_Å_of_the_moving_H_xyz": "H 0.00 0.00 0.00; O -0.96 0.66 -0.42; O 0.88 -0.81 0.38; Zn -0.01 1.52 -1.99; In -2.30 -1.01 0.03; O -1.10 -2.06 -1.46; In 0.43 -1.73 2.20; In 1.16 -2.54 -0.73; Zn -2.00 2.14 0.68; O 1.61 1.39 2.17; O -1.31 -2.56 1.29; O 1.28 2.70 -1.21; O 0.38 0.00 -3.21; O -2.58 -0.33 2.11; Ga -0.97 -1.23 -3.10", "imaginary_wavenumber_cm⁻¹": 1042}, "end": {"hydrogen_is": "a hydroxyl", "hydrogen": [{"nearest_O_Å": 0.975, "next_O_Å": 2.29, "between_those_O_Å": 3.2, "nearest_O's_metals": "In at 2.11 Å (6 O), In at 2.15 Å (5 O)", "Bader_charge_e": 0.6}]}, "end_over_the_start_eV": {"r²SCAN": 0.1, "HSE06": 0.04, "DD-PBE0": 0.01, "HISS": -0.12, "HSE06, relaxed": 0.04}, "barrier_eV": {"r²SCAN": 0.4, "HSE06": 0.33, "DD-PBE0": 0.33, "HISS": 0.26, "HSE06, relaxed": 0.34}, "barrier's_range_across_methods": {"eV": 0.13, "percent_of_their_mean": 40}, "zero-point_change_eV": -0.08, "rates": {"100 °C": {"prefactor_THz": 120.0, "log10_of_the_rate_per_second": {"r²SCAN": 8.7, "HSE06": 9.6, "DD-PBE0": 9.7, "HISS": 10.5, "HSE06, relaxed": 9.6}, "range_in_decades": 1.8, "H's_rate_over_D's": 5.3}, "250 °C": {"prefactor_THz": 38.0, "log10_of_the_rate_per_second": {"r²SCAN": 9.8, "HSE06": 10.4, "DD-PBE0": 10.4, "HISS": 11.0, "HSE06, relaxed": 10.3}, "range_in_decades": 1.3, "H's_rate_over_D's": 3.3}, "400 °C": {"prefactor_THz": 21.0, "log10_of_the_rate_per_second": {"r²SCAN": 10.4, "HSE06": 10.8, "DD-PBE0": 10.9, "HISS": 11.3, "HSE06, relaxed": 10.8}, "range_in_decades": 1.0, "H's_rate_over_D's": 2.5}}}, {"hop": "the proton moves to another O", "saddles_on_the_way": 1, "H_moves_Å": [1.26], "film's_change": {"furthest_move": "In by 0.51 Å", "move_over_0.5_Å": "1 In", "bonds_broken": "1 In–O", "bonds_made": "1 In–O and 1 Zn–O"}, "saddle": {"its_unstable_mode_moves_most": "H", "hydrogen": [{"nearest_O_Å": 1.139, "next_O_Å": 1.33, "between_those_O_Å": 2.45, "nearest_O's_metals": "Ga at 1.85 Å (4 O), Zn at 1.91 Å (4 O)", "Bader_charge_e": 0.63}], "atoms_within_3.5_Å_of_the_moving_H_xyz": "H 0.00 0.00 0.00; O -0.04 0.92 0.67; O -0.33 -1.03 -0.79; Zn -1.93 0.84 0.44; Zn 0.84 -0.61 -2.25; O 2.12 0.55 -1.40; Ga 0.92 2.50 0.52; In -1.22 -2.79 -0.12; In 3.09 0.17 0.41; O -1.18 2.32 -1.72; O 2.29 -0.94 2.01; O -3.22 -0.57 0.31; O 2.39 1.85 1.50", "imaginary_wavenumber_cm⁻¹": 631}, "end": {"hydrogen_is": "a hydroxyl", "hydrogen": [{"nearest_O_Å": 0.975, "next_O_Å": 2.12, "between_those_O_Å": 2.77, "nearest_O's_metals": "Ga at 1.88 Å (4 O), Zn at 1.99 Å (5 O)", "Bader_charge_e": 0.6}]}, "end_over_the_start_eV": {"r²SCAN": 0.29, "HSE06": 0.33, "DD-PBE0": 0.35, "HISS": 0.41, "HSE06, relaxed": 0.33}, "barrier_eV": {"r²SCAN": 0.45, "HSE06": 0.47, "DD-PBE0": 0.48, "HISS": 0.55, "HSE06, relaxed": 0.46}, "barrier's_range_across_methods": {"eV": 0.1, "percent_of_their_mean": 20}, "zero-point_change_eV": -0.11, "rates": {"100 °C": {"prefactor_THz": 210.0, "log10_of_the_rate_per_second": {"r²SCAN": 8.3, "HSE06": 8.0, "DD-PBE0": 7.8, "HISS": 6.9, "HSE06, relaxed": 8.2}, "range_in_decades": 1.3, "H's_rate_over_D's": 3.6}, "250 °C": {"prefactor_THz": 72.0, "log10_of_the_rate_per_second": {"r²SCAN": 9.5, "HSE06": 9.4, "DD-PBE0": 9.2, "HISS": 8.6, "HSE06, relaxed": 9.5}, "range_in_decades": 0.9, "H's_rate_over_D's": 2.6}, "400 °C": {"prefactor_THz": 41.0, "log10_of_the_rate_per_second": {"r²SCAN": 10.2, "HSE06": 10.1, "DD-PBE0": 10.0, "HISS": 9.5, "HSE06, relaxed": 10.2}, "range_in_decades": 0.7, "H's_rate_over_D's": 2.1}}}, {"hop": "the proton moves to another O", "saddles_on_the_way": 2, "H_moves_Å": [2.91], "film's_change": {"furthest_move": "Zn by 2.33 Å", "move_over_0.5_Å": "1 Zn, 2 O and 1 In", "bonds_broken": "1 In–O and 2 Zn–O", "bonds_made": "2 In–O, 1 Ga–O and 2 Zn–O"}, "saddle": {"its_unstable_mode_moves_most": "H", "hydrogen": [{"nearest_O_Å": 1.194, "next_O_Å": 1.25, "between_those_O_Å": 2.37, "nearest_O's_metals": "Zn at 1.98 Å (4 O), In at 2.22 Å (6 O), In at 2.24 Å (6 O)", "Bader_charge_e": 0.61}], "atoms_within_3.5_Å_of_the_moving_H_xyz": "H 0.00 0.00 0.00; O 0.89 -0.04 -0.79; O -1.08 -0.45 0.47; In -0.72 -1.24 -1.73; In 2.00 -1.68 0.26; Ga -1.01 -2.33 0.90; O 0.25 -2.69 -0.51; O 0.63 1.27 2.38; In -2.56 1.05 0.78; O 0.60 -1.98 2.05; O -2.18 1.44 -1.36; Zn 2.46 0.81 -1.66; Ga 0.56 -0.41 3.14; O 0.79 3.16 -0.57; In 1.84 2.60 1.20; Zn -0.99 2.99 -1.27", "imaginary_wavenumber_cm⁻¹": 1006}, "end": {"hydrogen_is": "a hydroxyl", "hydrogen": [{"nearest_O_Å": 0.976, "next_O_Å": 2.06, "between_those_O_Å": 2.66, "nearest_O's_metals": "Ga at 2.00 Å (6 O), In at 2.17 Å (6 O), In at 2.42 Å (6 O)", "Bader_charge_e": 0.6}]}, "end_over_the_start_eV": {"r²SCAN": 0.56, "HSE06": 0.58, "DD-PBE0": 0.56, "HISS": 0.55, "HSE06, relaxed": 0.59}, "barrier_eV": {"r²SCAN": 0.86, "HSE06": 0.89, "DD-PBE0": 0.88, "HISS": 0.91, "HSE06, relaxed": 0.89}, "barrier's_range_across_methods": {"eV": 0.05, "percent_of_their_mean": 5}, "zero-point_change_eV": -0.1, "rates": {"100 °C": {"prefactor_THz": 32.0, "log10_of_the_rate_per_second": {"r²SCAN": 1.9, "HSE06": 1.5, "DD-PBE0": 1.6, "HISS": 1.2, "HSE06, relaxed": 1.4}, "range_in_decades": 0.6, "H's_rate_over_D's": 5.0}, "250 °C": {"prefactor_THz": 9.1, "log10_of_the_rate_per_second": {"r²SCAN": 4.7, "HSE06": 4.4, "DD-PBE0": 4.5, "HISS": 4.2, "HSE06, relaxed": 4.4}, "range_in_decades": 0.4, "H's_rate_over_D's": 3.1}, "400 °C": {"prefactor_THz": 4.9, "log10_of_the_rate_per_second": {"r²SCAN": 6.2, "HSE06": 6.0, "DD-PBE0": 6.1, "HISS": 5.9, "HSE06, relaxed": 6.0}, "range_in_decades": 0.3, "H's_rate_over_D's": 2.4}}}]}, {"charge": "−1", "start": {"hydrogen_is": "H on metal", "hydrogen": [{"nearest_O_Å": 2.535, "its_metals": "In at 1.82 Å (5 O), In at 2.06 Å (5 O)", "Bader_charge_e": -0.4}]}, "search": "22 relaxations at neighbouring places, 18 NEBs and 23 saddles", "ionising": "It can give electrons to the conduction band, as it becomes a hydroxyl. In r²SCAN the lowest such way found has its top 0.78 eV over the start. That is only an upper bound, and has no rate, since the band lies well over its true edge at this k-point.", "hops": [{"hop": "H moves among the metals", "saddles_on_the_way": 2, "at_the_highest": "a rearrangement on the way", "H_moves_Å": [1.72], "film's_change": {"furthest_move": "O by 1.93 Å", "move_over_0.5_Å": "2 O and 2 Zn", "bonds_broken": "1 In–O and 2 Zn–O", "bonds_made": "1 In–O and 2 Zn–O"}, "saddle": {"its_unstable_mode_moves_most": "Zn", "hydrogen": [{"nearest_O_Å": 2.501, "its_metals": "In at 1.73 Å (5 O)", "Bader_charge_e": -0.33}], "moving_O's_metals": "Zn at 2.06 Å (4 O), In at 2.06 Å (6 O), In at 2.34 Å (5 O)", "atoms_within_3.5_Å_of_the_moving_O_xyz": "O 0.00 0.00 0.00; Zn 2.02 0.34 0.21; In -0.51 -1.77 -0.93; In -1.34 -0.62 1.81; Zn -1.30 1.81 -1.33; H -2.08 0.94 1.73; O -0.70 -2.68 1.30; O 1.46 -2.64 -0.72; O -0.05 2.38 2.01; O 2.25 2.23 -0.13; O -2.79 -1.19 -1.55; O 0.11 -0.54 3.38; O 2.36 0.52 2.43; Ga 0.79 1.20 3.12; O -1.28 0.82 -3.14", "imaginary_wavenumber_cm⁻¹": 68}, "end": {"hydrogen_is": "H on metal", "hydrogen": [{"nearest_O_Å": 2.366, "its_metals": "In at 1.77 Å (4 O), In at 2.01 Å (5 O)", "Bader_charge_e": -0.38}]}, "end_over_the_start_eV": {"r²SCAN": 0.13, "HSE06": 0.1, "DD-PBE0": 0.09, "HISS": 0.09, "HSE06, relaxed": 0.09}, "barrier_eV": {"r²SCAN": 0.3, "HSE06": 0.24, "DD-PBE0": 0.24, "HISS": 0.22, "HSE06, relaxed": 0.24}, "barrier's_range_across_methods": {"eV": 0.08, "percent_of_their_mean": 32}, "zero-point_change_eV": 0.0, "other_saddles_that_slow_it": [{"over_r²SCAN's_highest_eV": {"r²SCAN": -0.11, "HSE06": -0.09, "DD-PBE0": -0.08, "HISS": -0.05}, "imaginary_wavenumber_cm⁻¹": 56, "zero-point_change_eV": 0.0, "prefactor_THz": {"100 °C": 2.2, "250 °C": 2.3, "400 °C": 2.4}}], "rates": {"100 °C": {"prefactor_THz": 3.3, "log10_of_the_rate_per_second": {"r²SCAN": 8.4, "HSE06": 9.2, "DD-PBE0": 9.3, "HISS": 9.4, "HSE06, relaxed": 9.2}, "range_in_decades": 1.0, "H's_rate_over_D's": 1.0}, "250 °C": {"prefactor_THz": 3.6, "log10_of_the_rate_per_second": {"r²SCAN": 9.6, "HSE06": 10.1, "DD-PBE0": 10.2, "HISS": 10.2, "HSE06, relaxed": 10.1}, "range_in_decades": 0.7, "H's_rate_over_D's": 1.0}, "400 °C": {"prefactor_THz": 3.7, "log10_of_the_rate_per_second": {"r²SCAN": 10.2, "HSE06": 10.6, "DD-PBE0": 10.6, "HISS": 10.7, "HSE06, relaxed": 10.6}, "range_in_decades": 0.5, "H's_rate_over_D's": 1.0}}, "notes": ["Its rates, and H's over D's (in r²SCAN), count the other saddle given too, while the barrier and the prefactor beside them are those of r²SCAN's highest alone. A height over it is from single points at both saddles, as the search left them, with spin tested only at a narrow gap. Relaxed HSE06 takes HSE06's."]}, {"hop": "from H on metal to a hydroxyl", "saddles_on_the_way": 1, "H_moves_Å": [2.41], "film's_change": {"furthest_move": "In by 1.97 Å", "move_over_0.5_Å": "1 In, 1 Zn and 1 O", "bonds_broken": "3 In–O and 1 Zn–O", "bonds_made": "1 Zn–O"}, "saddle": {"its_unstable_mode_moves_most": "H", "hydrogen": [{"nearest_O_Å": 1.576, "its_metals": "In at 1.85 Å (3 O), In at 2.28 Å (6 O)", "Bader_charge_e": -0.11}], "atoms_within_3.5_Å_of_the_moving_H_xyz": "H 0.00 0.00 0.00; O -0.80 0.29 -1.33; In 0.23 0.80 1.65; In -1.60 -1.55 -0.48; Zn 0.70 0.84 -2.41; O -0.25 2.61 0.64; O -2.00 -1.05 1.59; Zn -1.80 2.11 -0.39; O 2.35 0.71 1.70; O 2.52 -1.79 0.03; In 1.19 -2.40 1.59; O 1.99 1.96 -1.57; O -0.59 -3.15 0.71; O -0.31 -2.68 -1.87; O -3.32 0.88 -0.10", "imaginary_wavenumber_cm⁻¹": 939}, "end": {"hydrogen_is": "a hydroxyl", "hydrogen": [{"nearest_O_Å": 0.977, "next_O_Å": 1.9, "between_those_O_Å": 2.87, "nearest_O's_metals": "Zn at 2.00 Å (4 O), In at 2.22 Å (6 O)", "Bader_charge_e": 0.57}], "trapped_electrons": {"of_the_highest_filled_level": "In with 3 O has 19% (and gains 0.62 e), In with 5 O has 13% (and gains 0.38 e)", "closest_of_those_metals": "In–In at 2.93 Å, against 4.71 in the perfect film"}}, "end_over_the_start_eV": {"r²SCAN": -0.2, "HSE06": -0.34, "DD-PBE0": -0.3, "HISS": -0.19, "HSE06, relaxed": -0.36}, "barrier_eV": {"r²SCAN": 1.26, "HSE06": 1.24, "DD-PBE0": 1.28, "HISS": 1.38, "HSE06, relaxed": 1.24}, "barrier's_range_across_methods": {"eV": 0.14, "percent_of_their_mean": 11}, "zero-point_change_eV": -0.07, "rates": {"100 °C": {"prefactor_THz": 180.0, "log10_of_the_rate_per_second": {"HSE06": -2.5, "DD-PBE0": -3.0, "HISS": -4.3, "HSE06, relaxed": -2.5}, "range_in_decades": 1.9, "H's_rate_over_D's": 2.4}, "250 °C": {"prefactor_THz": 100.0, "log10_of_the_rate_per_second": {"HSE06": 2.0, "DD-PBE0": 1.7, "HISS": 0.8, "HSE06, relaxed": 2.1}, "range_in_decades": 1.3, "H's_rate_over_D's": 1.8}, "400 °C": {"prefactor_THz": 80.0, "log10_of_the_rate_per_second": {"HSE06": 4.6, "DD-PBE0": 4.3, "HISS": 3.6, "HSE06, relaxed": 4.6}, "range_in_decades": 1.0, "H's_rate_over_D's": 1.6}}, "notes": ["At the saddle, in r²SCAN, the highest filled level lies over the conduction edge or within 0.3 eV of it, so in a larger cell the band may take its electrons.", "At the end, in r²SCAN, the highest filled level lies over the conduction edge or within 0.3 eV of it, so in a larger cell the band may take its electrons."]}], "notes": ["The search also has a saddle that r²SCAN converged from a structure to which HSE06 had carried a higher one."]}], "note_on_the_runs": "A run of rough relaxations has up to four, with the time of all and the steps of the longest.", "run_times": ["rough r²SCAN relaxations of a search, in our DFT code, 11 runs (169 atoms): 132 to 478 s each on 8 vCPUs (AMD EPYC, Intel Xeon).", "rough r²SCAN bands, with their saddles and descents, in our DFT code, 48 runs (169 atoms): 193 to 1,971 s each on 8 vCPUs (AMD EPYC).", "r²SCAN saddle search and single point, in our DFT code, 7 runs (169 atoms): 167 to 320 s each on 8 vCPUs (AMD EPYC).", "single points in HSE06, DD-PBE0, HISS, with the search for lower states, in our DFT code, 8 runs (169 atoms): 37 to 60 s each on one H200.", "HSE06 saddle search and single point, in our DFT code, 5 runs (169 atoms): 28 to 67 s each on one H200.", "r²SCAN relaxation and single point, in our DFT code, 5 runs (169 atoms): 231 to 396 s each on 8 vCPUs (AMD EPYC, Intel Xeon).", "HSE06 relaxation and single point, in our DFT code, 5 runs (169 atoms): 22 to 32 s each on one H200.", "the whole cell's rough r²SCAN force constants, by finite differences, in our DFT code, 6 runs (169 atoms): 205 to 233 s each on one H200.", "single points in HSE06, DD-PBE0, HISS, with the search for lower states, in our DFT code, 2 runs (169 atoms): 39 to 56 s each on one H100.", "a rough r²SCAN saddle and its descents, in our DFT code (169 atoms): 399 s on 4 vCPUs (AMD EPYC).", "HSE06 saddle search and single point, in our DFT code (169 atoms): 28 s on one H100.", "the whole cell's rough r²SCAN force constants, by finite differences, in our DFT code, 2 runs (169 atoms): 178 to 210 s each on one H100.", "single points in r²SCAN, HSE06, DD-PBE0, HISS, with the search for lower states, in our DFT code, 2 runs (169 atoms): 42 to 52 s each on one H100."]}